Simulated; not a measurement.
{"formula": "ScMg2Sn3", "space_group": "Cmmm", "property": "optical response and colour of a metal", "method": {"name": "r²SCAN", "program": "dft", "known_error": "In our tests on 21 metals, its reflectance near 633 nm missed the measured one by 4 percentage points in the median, but by 19 to 28 in copper, TiN and AuAl₂, and in an earlier test by 38 in VN."}, "notes": ["The spectrum is that of independent particles, without local fields or spin–orbit coupling. The free electrons' damping isn't calculated, but taken as 0.1 eV. The transitions between bands are smeared by 0.1 eV, and their lifetimes, which would smooth peaks and dips, are left out.", "A reflectance is a flat surface's at normal incidence, and the colour is that of its mirror reflection in daylight. They and ε are means over polarisations. The film is free-standing and has that mean ε, and the sunlight is AM1.5G. The sphere is far smaller than the wavelength, and a value for a range is a mean over photon energy.", "The lowest plasmon is taken as the first energy at which ε₁ rises through zero with an ε₂ under 2, or under 5 if that zero is sharp. The strongest peak of energy loss can lie far higher. Over 8 eV ε₁ often grazes zero, so the plasmon can be many eV wide, and another zero could have counted. Its energy hasn't been tested against measurement."], "structure": {"cell": {"a": 4.579, "b": 14.254, "c": 4.209}, "sites": [["Sc", "2a", 0, 0, 0], ["Mg", "4i", 0, 0.3323, 0], ["Sn", "2c", 0.5, 0, 0.5], ["Sn", "4j", 0, 0.1659, 0.5]], "relaxed_in": "r²SCAN", "starting_structure": "a calculated one from the Alexandria database"}, "values": {"unscreened_plasma_energy_of_free_electrons_eV": 6.16, "least_unscreened_plasma_energy_over_polarisations_eV": 5.13, "polarisation_of_plasmon_and_onset": "along b", "lowest_plasmon_eV": 13.46, "interband_onset_eV": null, "reflectance_percent": {"450 nm": 64, "550 nm": 61, "633 nm": 66, "650 nm": 67}, "permittivity_at_633_nm": {"ε1": -12, "ε2": 19}, "interband_ε2": {"0.5 eV": 100, "0.75 eV": 51, "1 eV": 40, "1.25 eV": 36, "1.5 eV": 29, "2 eV": 19, "3 eV": 14, "5 eV": 5.8}, "plasmonic_quality_−ε1/ε2_at_633_nm": 0.61, "colour_CIELAB": {"L*": 83, "a*": 3, "b*": -1, "C*": 3}, "sunlight_absorbed_by_an_opaque_piece_percent": 30, "daylight_through_a_10_nm_film_percent": 21, "width_of_hyperbolic_range_eV": 0.0, "absorption_of_a_small_sphere_in_water_um2_per_um3": {"400 to 700 nm": 12, "700 to 1350 nm": 3.9}, "mean_interband_ε2_from_800_to_2500_nm": 46}, "ground_state": {"method": "r²SCAN", "program": "dft", "energy_above_hull_meV_per_atom": 81, "magnetic_order": "none"}, "notes_on_the_results": {"notes": ["The free electrons' plasma energy is 6.16 eV (6.5 along a, 6.7 along b and 5.1 along c). The plasmon is given for light polarised along b, where the crystal conducts best. With the transitions between bands, the lowest plasmon lies at 13.46 eV, where that polarisation's ε₁ rises through zero and ε₂, with the free electrons' part, is 0.16.", "For light polarised along b, the ε₂ of the transitions between bands is already over 1 at 0.3 eV, the lowest energy that is looked at, so no onset is given. A clear window, in which it stays under 1 just above the plasmon, is looked for only where the plasmon lies under 5 eV.", "At 633 nm, by axis, ε is −14 + 21i along a, −20 + 20i along b and −0.97 + 17i along c. Depending on the polarisation, it reflects 69% along a, 76% along b and 52% along c, a contrast of 24 points.", "The absorption of a small sphere of it in water has no strong, clear peak between 0.5 and 5 eV, but rises to 57 μm² per μm³ by 5 eV. The sphere's plasmon needs ε₁ near −3.5 and a small ε₂.", "From 2.04 eV to 2.78 eV, ε₁ is negative for one polarisation and positive for another. But to count as hyperbolic it has to be larger in size than ε₂ in both, and no such range is 0.05 eV wide. Within that stretch it comes nearest at 2.64 eV, where ε is −12 + 19i along a, −14 + 17i along b and 3.2 + 19i along c."]}, "run_times": {"this_property": ["r²SCAN single point with independent-particle optics (6 atoms, 400 k-points, 100-point k-mesh for the optics, 83 bands, k·p interpolation between the k-points): 49 s on 4 vCPUs (AMD EPYC)."]}}